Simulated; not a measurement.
{"material": "amorphous SiO₂/largely crystalline HfO₂ with an oxide layer of 75% B and 25% Zr", "family": "dipole layers between amorphous silica and largely crystalline hafnia", "design": {"dopant": "B", "codopant": "Zr", "share": 25}, "added_cations_1e14_per_cm2": {"B": 5.44, "Zr": 1.81}, "method": "Learned potentials made this structure. NEP89 quenched the two films, and PET-MAD relaxed them, and then, with every mass set to 25 u, melted the middle of the stack at 5000 K, held it at 3200 K for 4.5 ps, cooled it to 1400 K in 9 ps and then to 100 K, and relaxed it. r²SCAN at 500 eV (PAW, Γ point, dipole correction) then relaxed it for up to 12 steps, towards 0.12 eV/Å. Atoms tagged 0 stayed where the potentials put them, and those tagged 2 moved as one body. The undoped stacks' and crystalline oxides' values were calculated beforehand in the DFT code, with the same PAW files. A threshold shift is the vacuum step of a blank, which is the same stack with a layer of HfO₂, less this stack's.", "check_against_measurements": "This method missed its check: for six elements, differences between mean shifts were 0.32 V off, where 0.25 was allowed and predicting no change gives 0.44. That supports a large change's direction, and not its size. The other quantities are unchecked. No measured shift was compared for B. No measured shift was compared for Zr.", "limits": "There is no silicon channel, gate metal or fixed charge, and the layer was put at the interface by hand. The potentials have no explicit long-range electrostatics. PET-MAD's energies favour large dipoles more than r²SCAN's do, so it probably exaggerates differences between layers. The slab's free faces can set its gap. The melt's height is fixed by an assumed volume for each oxide, which the added thickness mostly repeats.", "note": "This is one small glass. Its step scatters from glass to glass by 0.6 to 1.2 V, depending on the layer, so only the mean of many is a prediction. A state's shares are as the DFT code divides it among the atoms, and another division would give other shares.", "zero_of_the_shifts": "The blank only adds HfO₂ to HfO₂, which should shift nothing, yet its vacuum step lies 0.26 ± 0.05 V from that of the stack with no layer, for an unknown cause. So the zero of these shifts is unsure by about that much, and those from the blank were mostly more negative than the measured ones. This layer's mean shift is negative from the blank and positive from the stack with no layer, so the calculation doesn't show which way it moves a threshold.", "threshold_shift_of_all_cells_V": {"mean": -0.006, "standard_error": 0.083, "cells": 126, "mean_from_the_stack_with_no_layer": 0.252}, "r2SCAN": {"vacuum_step_hafnia_less_silica_eV": -2.317, "slab_gap_eV": 3.996, "highest_filled_state_shares": {"O": 0.95, "Si": 0.01, "Hf": 0.01, "B": 0.02, "Zr": 0.01}, "lowest_empty_state_shares": {"O": 0.39, "Si": 0.0, "Hf": 0.6, "B": 0.0, "Zr": 0.0}, "threshold_shift_V": -0.068, "largest_force_left_eV_per_angstrom": 0.077, "dopants": {"B": {"effective_coordination_number": 2.98, "oxygen_bond_angstrom": 1.374, "share_of_its_oxygens_on_Si": 0.29, "share_of_its_oxygens_on_Hf": 0.47}, "Zr": {"effective_coordination_number": 4.48, "oxygen_bond_angstrom": 2.029, "share_of_its_oxygens_on_Si": 0.0, "share_of_its_oxygens_on_Hf": 0.56}}, "Si_O_Si_bridges": 45, "oxygens_on_one_Si": 6, "O_O_bonds": 0}, "structure_from_the_learned_potentials": {"cell_angstrom": [10.5, 10.5, 29.0], "elements": "O Si Si Si O O O Si O O O Si Si O Si O Si Si Si O Si O O Si O O O Si Si O O O O O Si O O Si O O Si O O O O Si O O Si O O O O Si O Si O O O Si Si O O Si O O O O O O O O Hf O O Hf O O O O Hf O O Hf Hf O Hf O O O Hf O Hf O O O O O Hf O Hf O O O Hf O O Hf O O Hf Hf O O Hf O O O O Hf Hf O O O O Hf O Hf O O Hf O O O Hf O O O Hf O Hf O O Hf B B O Zr B B O Zr O B O O B O O O O O O O O", "tags": "111000111110010001101110010110011100010110000011001010110000011100100001212122111212211222111112212121112212111121222211221111222212112222221121111111111111111111111", "positions_angstrom": [[3.545, 3.696, 12.244], [4.552, 4.66, 11.408], [6.373, 7.422, 9.366], [1.159, 3.825, 6.088], [6.919, 7.622, 6.104], [6.469, 1.469, 6.326], [10.124, 4.208, 10.019], [0.021, 4.196, 11.581], [7.346, 8.51, 13.319], [7.429, 9.88, 11.048], [3.982, 9.319, 11.475], [8.874, 3.632, 6.414], [10.361, 4.846, 8.589], [2.593, 0.381, 17.82], [3.841, 4.795, 5.892], [1.033, 4.197, 7.675], [7.846, 0.888, 7.003], [7.138, 0.629, 10.078], [4.111, 10.429, 10.242], [4.77, 3.497, 5.493], [7.872, 8.521, 11.778], [9.77, 0.56, 10.434], [2.57, 1.605, 13.351], [8.081, 8.376, 6.988], [1.217, 0.791, 8.325], [6.063, 4.149, 11.666], [1.856, 8.238, 7.506], [0.979, 1.917, 13.085], [0.492, 10.462, 9.491], [8.982, 2.022, 6.707], [10.392, 9.069, 8.958], [4.492, 6.226, 11.83], [4.906, 7.799, 9.942], [6.509, 6.659, 14.482], [2.26, 1.358, 7.222], [3.602, 4.779, 7.491], [3.718, 9.927, 8.716], [6.56, 2.672, 12.13], [2.317, 4.683, 5.3], [7.358, 2.003, 10.901], [3.69, 2.063, 12.254], [7.567, 8.204, 8.547], [1.594, 2.268, 6.074], [10.159, 4.002, 5.462], [4.715, 6.122, 5.571], [6.066, 3.047, 6.376], [2.334, 7.336, 11.433], [5.561, 0.478, 9.852], [0.318, 7.854, 7.982], [0.245, 6.421, 8.755], [1.297, 9.968, 10.855], [8.157, 9.908, 6.447], [0.795, 2.767, 11.712], [4.162, 3.597, 8.434], [9.18, 4.312, 12.478], [3.912, 7.678, 11.229], [7.372, 3.883, 5.852], [3.384, 2.216, 8.035], [7.768, 0.681, 8.588], [3.17, 9.232, 7.339], [5.41, 7.195, 6.58], [4.135, 4.26, 9.887], [7.264, 7.301, 10.813], [10.373, 10.13, 11.707], [5.585, 6.609, 8.095], [2.811, 0.039, 6.446], [3.387, 1.276, 10.856], [9.612, 7.793, 6.861], [8.996, 4.578, 7.736], [4.389, 8.449, 6.648], [5.712, 3.369, 7.948], [0.984, 5.455, 11.848], [4.337, 0.002, 23.271], [9.922, 3.434, 17.891], [5.81, 0.003, 21.886], [3.446, 10.431, 19.669], [3.045, 8.759, 23.644], [8.33, 7.001, 21.692], [10.206, 10.467, 18.242], [4.582, 5.106, 19.422], [0.668, 1.646, 18.388], [8.333, 3.502, 21.693], [0.09, 7.328, 18.619], [4.337, 3.502, 23.274], [6.922, 5.255, 22.178], [3.87, 0.844, 15.85], [0.856, 5.33, 18.37], [5.805, 7.003, 21.884], [0.238, 1.752, 23.694], [0.238, 8.753, 23.697], [6.057, 1.695, 18.411], [9.773, 5.218, 19.691], [8.579, 3.533, 19.576], [7.355, 0.151, 17.979], [4.46, 2.862, 17.714], [3.084, 0.003, 21.686], [5.485, 8.751, 23.7], [1.744, 8.669, 19.847], [9.589, 3.502, 23.275], [4.595, 1.614, 19.855], [1.671, 5.257, 22.172], [1.99, 1.693, 20.012], [0.421, 2.929, 14.169], [8.661, 4.271, 14.834], [1.675, 1.754, 22.171], [0.553, 7.006, 21.882], [9.715, 1.854, 19.864], [6.925, 1.752, 22.18], [4.306, 6.845, 15.296], [0.135, 0.515, 13.032], [10.206, 3.648, 15.834], [8.68, 7.016, 19.634], [5.809, 3.503, 21.887], [7.345, 8.74, 19.76], [1.674, 8.755, 22.17], [0.558, 0.004, 21.881], [0.236, 5.254, 23.697], [5.483, 5.254, 23.7], [2.481, 6.535, 17.703], [3.427, 3.415, 19.569], [9.587, 7.003, 23.274], [8.335, 10.496, 21.694], [2.074, 5.287, 20.038], [9.514, 8.763, 11.933], [5.137, 7.252, 18.114], [8.705, 0.022, 19.57], [3.082, 3.505, 21.69], [9.592, 0.0, 23.273], [8.296, 5.255, 23.648], [8.298, 1.755, 23.649], [3.524, 6.951, 19.428], [3.042, 5.259, 23.643], [6.797, 8.657, 15.718], [7.227, 1.732, 20.057], [6.923, 8.753, 22.177], [3.078, 7.012, 21.688], [0.557, 3.505, 21.882], [3.046, 1.756, 23.643], [4.334, 7.004, 23.272], [5.486, 1.752, 23.7], [6.495, 8.704, 17.684], [4.292, 8.731, 19.967], [8.296, 8.752, 23.65], [6.177, 5.421, 18.123], [8.467, 3.842, 13.56], [1.707, 6.495, 12.352], [5.26, 1.797, 12.624], [2.974, 2.635, 16.267], [5.522, 6.225, 15.336], [6.888, 7.972, 14.506], [4.841, 10.286, 17.794], [2.494, 6.122, 15.485], [9.846, 8.789, 20.174], [0.452, 8.358, 19.465], [5.766, 5.22, 16.219], [2.066, 3.568, 18.108], [3.749, 0.256, 17.034], [7.277, 5.331, 20.008], [7.661, 6.914, 17.886], [0.604, 5.336, 16.303], [1.814, 6.683, 13.701], [1.026, 2.052, 16.401], [7.534, 2.852, 13.394], [3.013, 4.271, 15.24], [7.092, 3.46, 18.141]]}, "structure_after_r2SCAN": {"cell_angstrom": [10.5, 10.5, 29.0], "elements": "O Si Si Si O O O Si O O O Si Si O Si O Si Si Si O Si O O Si O O O Si Si O O O O O Si O O Si O O Si O O O O Si O O Si O O O O Si O Si O O O Si Si O O Si O O O O O O O O Hf O O Hf O O O O Hf O O Hf Hf O Hf O O O Hf O Hf O O O O O Hf O Hf O O O Hf O O Hf O O Hf Hf O O Hf O O O O Hf Hf O O O O Hf O Hf O O Hf O O O Hf O O O Hf O Hf O O Hf B B O Zr B B O Zr O B O O B O O O O O O O O", "tags": "111000111110010001101110010110011100010110000011001010110000011100100001212122111212211222111112212121112212111121222211221111222212112222221121111111111111111111111", "positions_angstrom": [[3.648, 3.64, 12.238], [4.64, 4.616, 11.391], [6.42, 7.372, 9.345], [1.159, 3.825, 6.088], [6.919, 7.622, 6.104], [6.469, 1.469, 6.326], [10.173, 4.178, 10.019], [0.118, 4.068, 11.562], [7.492, 8.338, 13.234], [7.525, 9.752, 11.001], [3.968, 9.255, 11.483], [8.874, 3.632, 6.414], [10.361, 4.846, 8.589], [3.052, 0.053, 17.651], [3.841, 4.795, 5.892], [1.033, 4.197, 7.675], [7.846, 0.888, 7.003], [7.195, 0.542, 10.093], [4.142, 10.363, 10.246], [4.77, 3.497, 5.493], [7.992, 8.384, 11.689], [9.837, 0.508, 10.472], [2.719, 1.498, 13.324], [8.081, 8.376, 6.988], [1.217, 0.791, 8.325], [6.145, 4.071, 11.605], [1.856, 8.238, 7.506], [1.131, 1.763, 12.987], [0.526, 10.443, 9.48], [8.982, 2.022, 6.707], [10.392, 9.069, 8.958], [4.597, 6.181, 11.827], [4.999, 7.803, 9.977], [6.926, 6.35, 14.361], [2.26, 1.358, 7.222], [3.602, 4.779, 7.491], [3.718, 9.927, 8.716], [6.651, 2.621, 12.14], [2.317, 4.683, 5.3], [7.46, 1.882, 10.965], [3.806, 2.013, 12.219], [7.567, 8.204, 8.547], [1.594, 2.268, 6.074], [10.159, 4.002, 5.462], [4.715, 6.122, 5.571], [6.066, 3.047, 6.376], [2.407, 7.19, 11.358], [5.616, 0.375, 9.912], [0.318, 7.854, 7.982], [0.245, 6.421, 8.755], [1.38, 9.892, 10.792], [8.157, 9.908, 6.447], [0.92, 2.636, 11.63], [4.162, 3.597, 8.434], [9.299, 4.135, 12.498], [3.974, 7.617, 11.22], [7.372, 3.883, 5.852], [3.384, 2.216, 8.035], [7.768, 0.681, 8.588], [3.17, 9.232, 7.339], [5.41, 7.195, 6.58], [4.151, 4.265, 9.886], [7.361, 7.169, 10.743], [10.473, 10.012, 11.67], [5.585, 6.609, 8.095], [2.811, 0.039, 6.446], [3.457, 1.244, 10.832], [9.612, 7.793, 6.861], [8.996, 4.578, 7.736], [4.389, 8.449, 6.648], [5.712, 3.369, 7.948], [1.073, 5.315, 11.889], [4.903, -0.364, 23.116], [10.404, 3.078, 17.809], [6.375, -0.363, 21.731], [3.96, 10.081, 19.492], [3.61, 8.394, 23.488], [8.895, 6.635, 21.537], [10.674, 10.13, 18.05], [5.103, 4.724, 19.258], [1.165, 1.289, 18.22], [8.898, 3.136, 21.538], [0.61, 6.963, 18.493], [4.903, 3.137, 23.119], [7.487, 4.889, 22.023], [4.296, 0.525, 15.663], [1.37, 4.97, 18.262], [6.37, 6.638, 21.729], [0.804, 1.386, 23.539], [0.803, 8.388, 23.542], [6.554, 1.346, 18.238], [10.295, 4.862, 19.581], [9.085, 3.162, 19.435], [7.829, -0.217, 17.855], [4.928, 2.475, 17.546], [3.65, -0.362, 21.53], [6.051, 8.385, 23.544], [2.274, 8.307, 19.694], [10.155, 3.136, 23.119], [5.132, 1.252, 19.711], [2.236, 4.891, 22.017], [2.516, 1.327, 19.85], [0.581, 2.769, 14.068], [8.924, 4.057, 14.896], [2.24, 1.388, 22.016], [1.119, 6.64, 21.726], [10.25, 1.481, 19.734], [7.49, 1.387, 22.024], [4.725, 6.485, 15.171], [0.291, 0.362, 13.006], [10.525, 3.406, 15.776], [9.199, 6.659, 19.48], [6.375, 3.138, 21.732], [7.862, 8.374, 19.656], [2.239, 8.389, 22.014], [1.124, -0.362, 21.725], [0.802, 4.888, 23.542], [6.048, 4.888, 23.545], [2.97, 6.183, 17.586], [3.945, 3.038, 19.394], [10.153, 6.637, 23.119], [8.901, 10.131, 21.538], [2.617, 4.917, 19.899], [9.63, 8.635, 11.859], [5.625, 6.864, 17.971], [9.217, -0.328, 19.413], [3.648, 3.139, 21.535], [10.158, -0.366, 23.118], [8.861, 4.889, 23.492], [8.864, 1.389, 23.494], [4.049, 6.582, 19.281], [3.608, 4.893, 23.488], [7.13, 8.328, 15.638], [7.756, 1.385, 19.892], [7.488, 8.387, 22.022], [3.643, 6.646, 21.533], [1.122, 3.139, 21.726], [3.611, 1.39, 23.487], [4.9, 6.639, 23.117], [6.052, 1.387, 23.545], [6.938, 8.356, 17.596], [4.83, 8.389, 19.776], [8.861, 8.386, 23.495], [6.691, 5.06, 17.957], [8.61, 3.714, 13.613], [1.862, 6.333, 12.317], [5.354, 1.74, 12.623], [3.388, 2.321, 16.08], [5.945, 5.87, 15.202], [7.188, 7.694, 14.403], [5.295, 9.963, 17.61], [2.888, 5.85, 15.37], [10.378, 8.454, 20.019], [0.979, 7.999, 19.325], [6.202, 4.862, 16.078], [2.552, 3.208, 17.96], [4.203, -0.055, 16.852], [7.805, 4.972, 19.852], [8.152, 6.574, 17.746], [1.021, 5.036, 16.222], [2.129, 6.493, 13.65], [1.443, 1.778, 16.224], [7.558, 2.852, 13.451], [3.404, 3.991, 15.117], [7.594, 3.102, 17.981]]}, "run_times": ["melt and quench of 2 cells with the learned potential PET-MAD, 64 runs (165 atoms): 2,003 to 8,393 s each on 4 vCPUs (AMD EPYC, Intel Xeon).", "r²SCAN relaxation, 128 runs (165 atoms): 113 to 844 s each on 16 vCPUs (AMD EPYC, Intel Xeon).", "HSE06 single point, 4 runs (165 atoms): 447 to 680 s each on 16 vCPUs (AMD EPYC, Intel Xeon)."]}